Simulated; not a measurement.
{"formula": "Sc2WCo5B2", "space_group": "P4/mbm", "property": "Bader charges", "method": {"name": "r²SCAN, with Bader's analysis of the density", "program": "our DFT code", "known_error": "In our tests on over 100 crystals, our DFT code's and VASP's mean charges of an element differed by 0.01 e in the median, and by about 0.3 e at most, in perchlorates, where our DFT code's match a calculation with all the electrons."}, "notes": ["Sites are numbered by element in the order of the structure's list, and are given only where an element's atoms differ by 0.05 e or more.", "A Bader charge is not an oxidation state: in a salt it's usually smaller, and in an alloy it also counts how the atoms share the space.", "Our own script averages the atoms' charges, and gives any maximum of the density on a bond between two like atoms of a non-metal or metalloid to those atoms.", "Electrons between the atoms, as in an electride, count as an atom's unless the density has a maximum there.", "The values leave out spin–orbit coupling.", "The remaining notes are on the crystal's structure and ground state.", "r²SCAN puts the magnetic metals Cr, Fe and Co too low in energy beside many of their compounds, so one that has been made can seem unstable, most of all where that element is among its competing phases.", "r²SCAN can give a metal moments that are too large, or that the real one lacks, and can choose the wrong order."], "caution": "The crystal's structure or ground state is in some doubt; see the notes after the results.", "values": {"mean_charges_e": {"Sc": 1.56, "W": 0.3, "Co": -0.46, "B": -0.57}, "charges_of_unlike_sites_e": {"Co1": -0.31, "Co2": -0.49}, "mean_basin_volumes_Å3": {"Sc": 9.6, "W": 16.1, "Co": 12.6, "B": 8.5}}, "structure": {"cell": {"a": 8.886, "c": 2.917}, "sites": [["Sc", "4g", 0.1766, 0.6766, 0], ["W", "2a", 0, 0, 0], ["Co", "2c", 0, 0.5, 0.5], ["Co", "8j", 0.0675, 0.2242, 0.5], ["B", "4g", 0.3822, 0.8822, 0]], "relaxed_in": "r²SCAN", "starting_structure": "a calculated one from the Alexandria database"}, "ground_state": {"method": "r²SCAN", "program": "our DFT code", "energy_above_hull_meV_per_atom": 27, "magnetic_order": "ferromagnetic", "kind_of_order_is_decided_in_this_method": false}, "notes_on_the_results": {"notes": ["The remaining notes are on the crystal's structure and ground state.", "The magnetic order is undecided, since the lowest states are too close to rank with confidence."]}, "run_times": {"this_property": ["Our DFT code, r²SCAN single point with Bader charges (20 atoms, 384 k-points, spin-polarised): 2.0 min on 16 vCPUs (Intel Xeon)."]}}